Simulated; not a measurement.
{"formula": "PtSnTe", "space_group": "P2_13", "property": "relaxed structure and formation energy", "method": {"name": "r²SCAN", "program": "our DFT code", "known_error": "On compounds other than oxides and halides in our tests, it missed measured formation enthalpies by 0.06 eV per atom and volumes by 1.6% on average. Its competing phases and elements may have used any of our builds. Put on one zero, their energies agreed within 0.13 meV per atom in nine of ten, but about one magnetic run in fifty ended in another state."}, "notes": ["A learned potential took the relaxation's first steps, and DFT finished it. No distortion of lower symmetry was looked for, except any that an order of spins or orbitals brings, so the crystal may be unstable against one.", "The values with spin–orbit coupling rest on a further run, with no atom moved. All the others leave it out. In our tests on six compounds, our DFT code and VASP differed by 0.01 eV per atom on average in the coupling's effect on the formation energy.", "The hull is built from a list of measured and predicted phases of these elements, in the same method. Most of those were relaxed by a learned potential and then loosely by DFT, which in a few left the potential's cell as it was.", "In our tests the cohesive energies of 22 transition metals missed by 0.4 eV per atom on average, and a compound carries its elements' errors in proportion.", "The formation energy is relative to fcc Pt, grey Sn and trigonal Te.", "The relaxed crystal is itself among the listed phases, one from the Materials Project."], "caution": "Some of these results are doubtful; see the notes after them.", "values": {"formation_energy_eV_per_atom": -0.554, "energy_above_hull_meV_per_atom": 14, "cohesive_energy_eV_per_atom": 4.29, "band_gap_eV": 0.17, "gap_is_direct": false, "least_direct_gap_eV": 0.44, "density_g_per_cm3": 10.46, "volume_Å3_per_atom": 23.36, "magnetic_order": "none", "formation_energy_with_spin_orbit_eV_per_atom": -0.532, "band_gap_with_spin_orbit_eV": 0.18, "least_direct_gap_with_spin_orbit_eV": 0.41, "dimensions_of_bonding": 3, "is_polar": false, "nearest_neighbours_Å": {"Pt–Sn": 2.69, "Pt–Te": 2.73}, "neighbours": {"Pt": "3 Sn at 2.69 Å and 3 Te at 2.73 Å", "Sn": "3 Pt at 2.69 Å and 1 Te at 2.87 Å [6 more Te at 3.64 to 3.65 Å]", "Te": "3 Pt at 2.73 Å and 1 Sn at 2.87 Å"}, "lowest_mixture_of_other_formulas": [{"formula": "PtSn", "space_group": "P6_3/mmc", "share_of_atoms": 0.444, "formation_energy_eV_per_atom": -0.607, "structure_is_from": "the Materials Project"}, {"formula": "PtTe2", "space_group": "P-3m1", "share_of_atoms": 0.333, "formation_energy_eV_per_atom": -0.429, "structure_is_from": "the Materials Project"}, {"formula": "SnTe", "space_group": "R3m", "share_of_atoms": 0.222, "formation_energy_eV_per_atom": -0.265, "structure_is_by_analogy": true}], "energy_above_that_mixture_meV_per_atom": -83}, "structure": {"cell": {"a": 6.544}, "sites": [["Pt", "4a", 0.2533, 0.2533, 0.2533], ["Sn", "4a", 0.8761, 0.8761, 0.8761], ["Te", "4a", 0.6231, 0.6231, 0.6231]], "relaxed_in": "r²SCAN", "before_relaxation": {"source": "a calculated one from the Materials Project", "space_group": "P2_13", "cell": {"a": 6.546}, "sites": [["Pt", "4a", 0.2527, 0.2527, 0.2527], ["Sn", "4a", 0.8767, 0.8767, 0.8767], ["Te", "4a", 0.6238, 0.6238, 0.6238]]}}, "notes_on_the_results": {"notes": ["With a gap as narrow as this crystal's, r²SCAN can put the wrong valley lowest, as it does in Ge.", "Through its 3 Te, Pt shares corners with 6 Pt (Pt–Te–Pt 117°). That count leaves out Sn.", "The crystal lies 14 meV per atom above another structure of this formula, one built by analogy in space group Pbca. That structure has a formation energy of −0.568 eV per atom and 23.8 Å³ per atom, and is listed with 24 atoms in its primitive cell. On its own mesh of k-points, that structure's gap is zero in r²SCAN.", "No moments survive from a start with parallel spins.", "The band gap is indirect, from a point near k = (0.32, 0.3, 0) to a point near k = (0.06, 0, 0). The least direct gap lies at a point near k = (0.13, 0, 0). Here k is in the reciprocal axes of the conventional cell.", "Spin–orbit coupling changes the gap by at most a third, and on average narrows the direct gaps by under a third of the least one, so the bands are taken not to be inverted by it.", "Without spin–orbit coupling, a narrow gap in r²SCAN of a compound of Sb, Te, Hg or Tl can be too wide as well as too narrow."]}, "run_times": {"relaxation_and_ground_state": ["The learned potential PET-MAD, first guess at the structure, which DFT may not use (12 atoms): 30 s on 4 vCPUs (Intel Xeon).", "Our DFT code, r²SCAN single point, 4 runs (12 atoms): from 5 s (54 k-points, light settings) to 12 s (54 k-points, spin-polarised, light settings) on 4 vCPUs, summing to 37 s.", "Our DFT code, r²SCAN relaxation (12 atoms, 5×5×5 k-mesh, 5 steps): 36 s on 4 vCPUs (Intel Xeon Platinum 8488C).", "Our DFT code, r²SCAN single point with band energies, 2 runs (12 atoms, 5×5×5 k-mesh): 6 s (bands at 36 k-points) and 8 s (bands at 26 k-points) on 16 vCPUs (AMD EPYC).", "Our DFT code, r²SCAN single point with band energies (12 atoms, 5×5×5 k-mesh, bands at 15 k-points): 9 s on 4 vCPUs (AMD EPYC 9R45).", "Our DFT code, r²SCAN single point (12 atoms, 54 k-points): 9 s on 4 vCPUs (Intel Xeon 6975P-C).", "Our DFT code, r²SCAN+SOC single point with band energies (12 atoms, 54 k-points, bands at 12 k-points): 26 s on 4 vCPUs (Intel Xeon 6975P-C).", "Our DFT code, r²SCAN+SOC single point with band energies (12 atoms, 54 k-points, bands at 12 k-points): 16 s on 16 vCPUs (Intel Xeon).", "Our DFT code, r²SCAN+SOC single point with band energies (12 atoms, 54 k-points, with a search for the band edges over many further k-points): 4 s on one H100 GPU.", "Together these used 18 vCPU-minutes and 4 s of an H100."]}}